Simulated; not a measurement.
{"step": "Zr(CH3O)(MeCp)2* → Zr(CH3O)(MeCp)* + (MeCp)*", "abbreviations": {"MeCp": "methylcyclopentadienyl, C6H7"}, "face": "ZrSi₂(021)", "about": "Part of a network of reactions for the thermal atomic layer deposition of ZrSi2 on itself. The slab was cut from the crystal at rev-vdW-DF2's lattice (a = 3.698, b = 14.789, c = 3.674 Å), and is 8.9 Å thick, with its lowest 56% of atoms held and Si outermost. In rev-vdW-DF2 it had the lowest surface energy, by only 2.8%, of 36 endings of 9 low-index faces that aren't polar, each in its smallest cell, at chemical potentials midway between those of the film's equilibria with its two neighbouring solids. In rev-vdW-DF2's tests of this slab with Cl, CO and an adatom, a finer k-mesh than the energies' moved an energy of adsorption by up to 0.02 eV (1.3%), a wider cell (where the site was the same) by 0.03 eV (2.3%), and more held layers by 0.10 eV (7.1%), where the percentages are of those energies' mean size. By rev-vdW-DF2's static energies this ending would take up more Si even at the film's Si-poor limit, so a lone fragment here binds to a face that would probably be partly covered.", "method": "Plane-wave PAW DFT in our DFT code. rev-vdW-DF2 made the structures and vibrations, from starts that learned potentials proposed, and r²SCAN+rVV10, optB88-vdW and RPBE are single points on those structures. optB88-vdW is close kin to rev-vdW-DF2, so their agreement shows little, and RPBE has no dispersion, so it binds large fragments too weakly. A star marks what is adsorbed. Each fragment is alone in its cell on a clean face, where a film that grows is crowded and rough. Energies are electronic, with no zero-point energy unless they say so. The slab is Zr30Si60, with its lowest 50 atoms held, in a cell of 1.53 nm² by 27.5 Å, with a dipole correction. Its k-mesh is 2×2 shifted for structures and 2×2 shifted for energies, which are extrapolated from a Gaussian smearing of 0.2 eV. Each energy had a search for lower electronic states. rev-vdW-DF2's also tested for a magnet, and the other methods have spin only where it found one. Wavenumbers are with the slab held still, so by the reduced mass the stretch of a bond to one of its atoms is too low, by up to about half where that atom is much the lighter. Reactants and products are each at their lowest found, and apart, from runs that aren't among those timed here. Atoms count as bonded within 1.22 times the sum of their covalent radii plus 0.1 Å, and hollows of different stacking aren't told apart.", "search": "The learned potential PET-MAD began 32 scans, and refined the lowest, which it also tried at 24 other places. Another learned potential climbed from 32 copies of the lowest tops. DFT tried 3 of the lowest paths, and a lower one may exist. Moves between sites and conformers are taken to be faster than the step. One calculator jumped between all these structures, which is the likely cause of any warning on its trajectory's energy.", "known_errors": ["Against 15 barriers of small molecules on Ru, Rh, Ir and NiAl, derived from measurements (three are those of functionals that match molecular beams, one of them RPBE), the mean absolute error was 0.41 eV (46% of the mean size) in rev-vdW-DF2, 0.50 (55%) in r²SCAN+rVV10, 0.35 (39%) in optB88-vdW and 0.16 (18%) in RPBE. On average rev-vdW-DF2 put the 7 from the gas 0.56 eV (77%) too low, the 5 splittings on the surface 0.29 eV (31%) too low and the 3 recombinations 0.28 eV (22%) too high. In rev-vdW-DF2, 29 differences between them of over 0.2 eV (0.87 on average) were 58% off, and 86% had the right sign. So rev-vdW-DF2 missed our pass mark (0.2 eV and 25%, with differences under 50% off and 85% right in sign). RPBE met it. Trends between faces are barely tested. No measured case had a halogen, a precursor or a large ligand, or was on Mo or a silicide.", "In all 26 whole reactions that were checked against tabulated enthalpies (of metal halides, carbonyls and RuO₄), all four methods put the way from the gaseous precursor to the film too far uphill, by a mean 1.6 to 1.9 eV a molecule (47% to 57% of the mean size). Their spread doesn't show this error, and how it's shared among the steps is unknown.", "A random 162 steps were searched again on PET-MAD alone, about three times as hard and from another seed. In rev-vdW-DF2 its top was over 0.1 eV lower (about 14% of a typical barrier) in 24, and that much higher in 11. Only 10 of the lower ones were converged saddles that lead to the products, and those were at most 0.5 eV lower.", "As a test of the program alone, VASP made r²SCAN+rVV10 single points on the same structures for 1099 steps of smaller fragments without spin. Its barriers differed from our DFT code's by a mean 0.004 eV (0.6% of their mean size), and by at most 0.03."], "outcome": "The top is a saddle that was converged on DFT's forces, with a negative curvature along its mode. DFT relaxations from its two sides gave the structures before and after it. Those could stop at 0.05 eV/Å, so either may be a shelf and no true minimum.", "top_above_the_reactants_eV": {"rev-vdW-DF2": 1.13, "r²SCAN+rVV10": 1.19, "optB88-vdW": 1.13, "RPBE": 1.3, "range": "0.17 eV, 14% of their mean size (0.06 eV without RPBE)"}, "reaction_energy_eV": {"rev-vdW-DF2": -0.62, "r²SCAN+rVV10": -0.62, "optB88-vdW": -0.52, "RPBE": -0.44, "range": "0.18 eV, 33% of their mean size (0.10 eV without RPBE)", "signs": "agree"}, "rates": {"about": "By transition-state theory, at kT/h over the highest in free energy of the top and the two sides, with no tunnelling, diffusion or count of equivalent paths. Where two fragments meet, a constant is per site, and is to be multiplied by both coverages. The adsorbate's atoms vibrate harmonically on a rigid slab, with imaginary modes and those under 50 cm⁻¹ raised to that, which understates the entropy of what is loosely bound.", "°C": [200, 300, 400], "forward": {"rev-vdW-DF2_zero_point_change_to_the_top_eV": -0.1, "rev-vdW-DF2_prefactor_over_the_top_at_300_°C_per_s": "5.9e+12", "log10_rate_constant_per_s": {"rev-vdW-DF2": [1.7, 3.7, 5.1], "r²SCAN+rVV10": [1.1, 3.2, 4.7], "optB88-vdW": [1.7, 3.7, 5.1], "RPBE": [-0.1, 2.2, 3.8], "range": [1.8, 1.5, 1.3], "range_without_RPBE": [0.6, 0.5, 0.4]}}, "backward": {"rev-vdW-DF2_zero_point_change_to_the_top_eV": -0.04, "rev-vdW-DF2_prefactor_over_the_top_at_300_°C_per_s": "2.5e+12", "log10_rate_constant_per_s": {"rev-vdW-DF2": [-5.9, -2.6, -0.4], "r²SCAN+rVV10": [-6.4, -3.1, -0.8], "optB88-vdW": [-4.7, -1.7, 0.4], "RPBE": [-5.8, -2.6, -0.3], "range": [1.7, 1.4, 1.2], "range_without_RPBE": [1.7, 1.4, 1.2]}}}, "in_rev-vdW-DF2": {"apart": {"Zr(CH3O)(MeCp)2*": "Zr to 2 Si and 1 Zr; O to 1 Si", "Zr(CH3O)(MeCp)*": "Zr to 3 Si and 3 Zr; O to 1 Zr", "(MeCp)*": "C to 1 Zr; C to 1 Si"}, "along_the_path": {"before": {"eV_against_the_top_on_the_structures_mesh": -0.04, "parting_Zr1–C26_Å": 2.52, "bonded": "Zr to 1 Si and 1 Zr; C to 1 Si; O to 1 Zr"}, "top": {"eV_against_the_top_on_the_structures_mesh": 0.0, "parting_Zr1–C26_Å": 2.61, "bonded": "Zr to 1 Si and 1 Zr; C to 1 Si; O to 1 Zr"}, "after": {"eV_against_the_top_on_the_structures_mesh": -0.81, "parting_Zr1–C26_Å": 4.02, "bonded": "Zr to 2 Si and 2 Zr; C to 1 Si; O to 1 Zr"}}, "at_the_top": {"bonds_to_the_slab_Å": {"Zr1–Si(s)": [2.52], "Zr1–Zr(s)": [3.26], "C22–Si(s)": [2.03], "O32–Zr(s)": [2.34]}, "own_bonds_Å": {"Zr1–C6": 2.58, "C2–C6": 1.5, "Zr1–C7": 2.53, "C6–C7": 1.43, "Zr1–C9": 2.51, "C7–C9": 1.43, "Zr1–C11": 2.5, "C9–C11": 1.42, "Zr1–C13": 2.52, "C6–C13": 1.42, "C11–C13": 1.43, "C15–C19": 1.5, "C19–C20": 1.37, "C20–C22": 1.48, "C22–C24": 1.47, "Zr1–C26": 2.61, "C19–C26": 1.47, "C24–C26": 1.39, "Zr1–O32": 2.01, "C28–O32": 1.42}, "bader_charge_e": -0.08, "bader_charges_e": {"Zr1": 1.79, "C2": 0.03, "C6": -0.11, "C7": -0.18, "C9": -0.17, "C11": -0.16, "C13": -0.17, "C15": 0.02, "C19": -0.04, "C20": -0.11, "C22": -0.51, "C24": -0.03, "C26": -0.23, "C28": 0.47, "O32": -1.2}, "work_function_eV": {"clean": 4.93, "with_it": 3.59}, "d_band_centre_of_the_bonded_atoms_when_clean_eV": 1.31, "largest_move_of_a_slab_atom_Å": 0.24, "wavenumbers_cm-1": "37i 48 62 67 79 82 89 97 105 138 141 152 159 171 181 186 200 205 231 258 279 295 318 324 336 340 481 585 587 596 604 620 623 683 759 777 792 796 817 832 837 868 872 902 923 952 962 981 999 1011 1014 1016 1018 1034 1038 1058 1110 1140 1176 1198 1219 1223 1238 1332 1335 1361 1367 1381 1385 1395 1403 1412 1423 1423 1425 1428 1444 1476 1531 2876 2897 2919 2929 2947 2960 2973 2976 2999 3013 3023 3100 3106 3115 3122 3125 3135", "structure_Å": "Zr1 0.00 0.00 2.04; C2 3.09 1.52 3.31; H3 3.35 1.83 2.28; H4 3.50 2.28 3.99; H5 3.60 0.57 3.53; C6 1.61 1.41 3.49; C7 0.91 0.51 4.35; H8 1.38 -0.27 4.94; C9 -0.47 0.85 4.36; H10 -1.25 0.37 4.94; C11 -0.65 1.94 3.47; H12 -1.59 2.44 3.23; C13 0.63 2.28 2.93; H14 0.83 3.09 2.23; C15 2.64 -2.41 3.21; H16 2.53 -2.28 4.30; H17 3.48 -3.09 3.03; H18 2.92 -1.43 2.79; C19 1.39 -2.95 2.60; C20 1.30 -4.02 1.75; H21 2.13 -4.67 1.46; C22 -0.12 -4.30 1.43; H23 -0.45 -5.31 1.74; C24 -0.87 -3.27 2.15; H25 -1.95 -3.21 2.18; C26 0.03 -2.48 2.85; H27 -0.27 -1.84 3.70; C28 -3.11 -0.17 2.03; H29 -3.55 0.82 1.84; H30 -3.81 -0.94 1.66; H31 -2.95 -0.31 3.12; O32 -1.87 -0.28 1.35; Zr(s) -1.32 -0.20 -0.93; Si(s) 1.50 -0.03 0.02; Si(s) -0.43 -4.67 -0.54"}}, "notes": ["Whatever has over nine atoms other than H is in a wider cell than the rest. Each energy is taken against its own cell's clean slab."], "run_times": ["a search for a fragment's poses with the learned potential PET-MAD (122 atoms): 1,355 s on 16 vCPUs (Intel Xeon).", "a search for a step's saddles with the learned potential PET-MAD (122 atoms): 2,411 s on 16 vCPUs (Intel Xeon).", "rev-vdW-DF2 search for a saddle and its ends in our DFT code, with the learned potential PET-MAD choosing the steps, 2 runs (122 atoms): 879 to 2,420 s each on 16 vCPUs (AMD EPYC, Intel Xeon).", "rev-vdW-DF2 relaxation of a slab in our DFT code (90 atoms): 52 s on 16 vCPUs (AMD EPYC).", "rev-vdW-DF2 single point on a slab in our DFT code, with a search for lower electronic states, 3 runs (90 to 122 atoms): 38 to 249 s each on 16 vCPUs (AMD EPYC, Intel Xeon).", "r²SCAN+rVV10 single point on a slab in our DFT code, with a search for lower electronic states, 2 runs (90 to 122 atoms): 129 to 333 s each on 16 vCPUs (AMD EPYC, Intel Xeon).", "optB88-vdW single point on a slab in our DFT code, with a search for lower electronic states, 2 runs (90 to 122 atoms): 42 to 85 s each on 16 vCPUs (Intel Xeon).", "RPBE single point on a slab in our DFT code, with a search for lower electronic states, 2 runs (90 to 122 atoms): 32 to 39 s each on 16 vCPUs (AMD EPYC).", "searches for saddles and their ends with a learned potential, and not DFT (122 atoms): 44 s on one shared H100.", "rev-vdW-DF2 force constants of an adsorbate by finite differences in our DFT code, 6 runs (122 atoms): 600 to 1,124 s each on 16 vCPUs (AMD EPYC, Intel Xeon)."]}